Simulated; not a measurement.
{"material": "amorphous Si₈₂B₁₈ oxide", "nominal_atomic_percent": {"B": 6.19, "O": 65.64, "Si": 28.18}, "how_its_cells_were_made": "The learned potential PET-MAD-S 1.6 cooled 6 melts of about 99 atoms (starting temperature 4400 to 4500 K) at 120 K/ps, with its pressure corrected to DFT's, to 45% of their starting temperature, and then to 300 K in a few ps. VASP, in r²SCAN+rVV10 without spin, then relaxed each glass's atoms and volume at 0 K. Springs kept the hot anions from pairing. So fast a quench leaves more disorder than a real glass has, and the composition may really crystallise or unmix.", "caution": "Some of these results are doubtful; see the notes after them.", "cells": 6, "density": {"method": "The volume that VASP's r²SCAN+rVV10 gave after the learned potential's quench.", "known_error": "It was 4% from the measured density (root mean square) in 45 oxide glasses and dense films.", "caution": "Some of these results are doubtful; see the notes after them.", "g_per_cm3": 2.13, "notes_on_the_results": {"caution": ["In cell 5, 19% of the volume lies over 2.2 Å from any atom, where another cell of this glass has 3%. Such holes can put the density, the conductivity and the dielectric constants far under a dense film's."]}}, "thermal_conductivity": {"method": "Calculated by the harmonic theory of Allen and Feldman, in r²SCAN+rVV10 without spin, by our plane-wave PAW DFT code. That relaxed each cell's atoms again at its volume, to 0.003 eV/Å, and found its force constants by perturbation theory, at 500 eV and Γ. They were interpolated to 4×4×4 wavevectors, with the long-ranged forces of the Born charges. A mode's diffusivity sums its couplings to the others by the heat flux, and we gave that sum's delta function a Gaussian's standard deviation of 1.6 meV, which is four spacings of the lower half of the modes. The modes have Bose–Einstein statistics, and the structure is frozen at every temperature. Anharmonicity, the long free paths of sound waves, any electrons' heat and a film's interfaces are left out.", "known_error": "It usually reads low, and it failed its check on films. For about 55 bulk oxide glasses at room temperature, it gave a median 0.8 of the measured value, and 0.65 to 1.1 for eight in ten. About a quarter of those were measured as diffusivities, which we multiplied by our own heat capacities. For 19 oxide and nitride films the median was 0.8 too, but that range was 0.5 to 1.6, and it predicted the changes between one laboratory's films no better than assuming none. In–Zn and In–Ga–Zn oxides read 0.45 to 0.75, and no oxide of Hf or Zr could be checked. Other temperatures are nearly unchecked, and the cold values can be much lower still, as Si₃N₄'s was at 100 K.", "numerical_tests": "In tests on three to fourteen oxide cells each, other k-points, a higher cutoff or HSE06 moved the value at 300 K by under 2%. Twice the atoms moved Al₂O₃'s by 2%, and SiO₂'s by −1 ± 8%. VASP's force constants, with our own sum, agreed within 3% in two cells.", "at_300_k_w_per_m_k": 0.874, "its_standard_error_over_the_cells": 0.05, "by_cell_at_300_k_w_per_m_k": {"1": 0.954, "2": 1.03, "3": 0.914, "4": 0.787, "5": 0.672, "6": 0.883}, "thermal_diffusivity_at_300_k_mm2_per_s": 0.545, "by_temperature_w_per_m_k": {"100 K": 0.44, "150 K": 0.607, "200 K": 0.724, "250 K": 0.809, "300 K": 0.874, "400 K": 0.964, "500 K": 1.02, "600 K": 1.06}}, "minimum_thermal_conductivity": {"method": "Cahill and Pohl's formula, for comparison, with the speeds of sound from Voigt's averages of VASP's r²SCAN+rVV10 elastic constants. For those a learned potential proposed how the ions follow a strain.", "known_error": "For about 75 oxides and nitrides, the value at 300 K was a median 1.0 times the measured one, and 0.7 to 1.6 for eight in ten. Such cells' Young's moduli average about a fifth under the measured ones, so the speeds are probably a tenth low.", "longitudinal_and_transverse_speeds_km_per_s": [5.5, 3.27], "at_300_k_w_per_m_k": 0.98, "at_high_temperature_w_per_m_k": 1.1}, "thermodynamics": {"method": "Our harmonic sums over the same r²SCAN+rVV10 modes of our DFT code, at constant volume.", "known_error": "They weren't checked against measurements. They leave out anharmonicity, expansion, the glass transition and the configurational entropy.", "heat_capacity_j_per_g_k": {"100 K": 0.274, "150 K": 0.422, "200 K": 0.55, "250 K": 0.658, "300 K": 0.752, "400 K": 0.898, "500 K": 1.0, "600 K": 1.07}, "vibrational_entropy_at_300_k_j_per_k_and_mole_of_atoms": 14.0, "zero_point_energy_mev_per_atom": 109.0}, "vibrations": {"method": "Our sums over the same harmonic r²SCAN+rVV10 modes and Allen–Feldman diffusivities of our DFT code, with the cells pooled. A participation ratio is 1 where all atoms share a mode's energy equally.", "known_error": "They weren't checked against measurements. In four cells of various glasses, VASP's wavenumbers agreed within about 5 cm⁻¹ (root mean square). So small a cell describes the lowest band poorly, and overstates a localised mode's participation ratio.", "columns": ["per cent of the modes", "their mean diffusivity in mm²/s", "per cent of the conductivity at 300 K", "their mean participation ratio at Γ", "per cent of the infrared intensity at Γ, by the Born charges of every cell"], "by_wavenumber_per_cm": {"0 to 100": [7.1, 0.895, 19.8, 0.46, 0.0], "100 to 200": [10.6, 0.812, 26.3, 0.49, 0.1], "200 to 300": [10.8, 0.638, 19.7, 0.46, 0.5], "300 to 400": [12.5, 0.48, 15.2, 0.48, 2.9], "400 to 500": [10.9, 0.338, 8.2, 0.44, 8.8], "500 to 600": [5.1, 0.289, 2.8, 0.39, 2.6], "600 to 700": [5.9, 0.359, 3.1, 0.3, 2.6], "700 to 800": [6.0, 0.331, 2.4, 0.29, 2.8], "800 to 900": [6.6, 0.149, 1.0, 0.21, 5.6], "900 to 1000": [4.8, 0.075, 0.3, 0.12, 10.7], "1000 to 1100": [6.1, 0.15, 0.5, 0.14, 29.5], "1100 to 1200": [7.3, 0.231, 0.7, 0.21, 16.9], "1200 to 1300": [2.6, 0.195, 0.2, 0.12, 3.1], "1300 to 1400": [2.2, 0.146, 0.1, 0.06, 8.0], "1400 to 1500": [1.3, 0.219, 0.0, 0.05, 5.2], "1500 to 1600": [0.1, 0.023, 0.0, 0.03, 0.3], "2000 to 2100": [0.1, 0.012, 0.0, 0.02, 0.4]}}, "dielectric_response": {"method": "Perturbation theory in r²SCAN+rVV10 by our DFT code, on a shifted 2×2×2 mesh, with the ions' part from the harmonic modes at Γ. One soft mode can dominate that part in a cell, so these are medians over every cell.", "known_error": "These weren't themselves checked against measurements. In 356 oxide cells both constants were a median 2% above those of a method in VASP, whose static constant erred by about 25% against measured oxides. That one was 1.6 to 1.8 times too high for five of nine films with much La or Zr, and only 0.4 to 0.6 of the four highest measured constants, those of Nb₂O₅, SrTa₂O₆, LaLuO₃ and a bismuth borate.", "electronic_dielectric_constant": 2.15, "static_dielectric_constant": 3.75, "mean_born_charges_e": {"B": 2.12, "O": -1.59, "Si": 3.22}}, "notes_on_the_results": {"caution": ["In these cells, as last relaxed in r²SCAN+rVV10 by our DFT code, boron has only two neighbours within 2 Å at 2 of 36 sites. The learned potential's fast quench often leaves such atoms, which a real glass needn't have. In r²SCAN+rVV10, cells with them typically have a harmonic mode at 1,800 to 2,100 cm⁻¹, which cells without them lack."]}, "run_times": ["r²SCAN+rVV10 relaxation, perturbation theory with a field and Allen–Feldman sums in our DFT code, 6 runs (99 atoms): 334 to 937 s each on 16 vCPUs (AMD EPYC)."]}